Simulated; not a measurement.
{"formula": "LaSbO", "space_group": "C2/m", "property": "optical response and colour of a metal", "method": {"name": "r²SCAN", "program": "dft", "known_error": "In our tests on 21 metals, its reflectance near 633 nm missed the measured one by 4 percentage points in the median, but by 19 to 28 in copper, TiN and AuAl₂, and in an earlier test by 38 in VN."}, "notes": ["The spectrum is that of independent particles, without local fields or spin–orbit coupling. The free electrons' damping isn't calculated, but taken as 0.1 eV. The transitions between bands are smeared by 0.1 eV, and their lifetimes, which would smooth peaks and dips, are left out.", "A reflectance is a flat surface's at normal incidence, and the colour is that of its mirror reflection in daylight. They and ε are means over polarisations. The film is free-standing and has that mean ε, and the sunlight is AM1.5G. The sphere is far smaller than the wavelength, and a value for a range is a mean over photon energy. The dip is the lowest clear local minimum from 390 to 750 nm, and its place is only rough.", "r²SCAN misplaces the f levels of La, so the transitions from or to them are unreliable."], "caution": "The crystal's structure or ground state is in some doubt; see the notes after the results.", "values": {"unscreened_plasma_energy_of_free_electrons_eV": null, "polarisation_of_plasmon_and_onset": "none, as they are those of the mean ε", "lowest_plasmon_eV": null, "interband_onset_eV": null, "reflectance_percent": {"450 nm": 42, "550 nm": 36, "633 nm": 30, "650 nm": 33}, "permittivity_at_633_nm": {"ε1": 3.9, "ε2": 4.2}, "dip_in_reflectance": {"wavelength_nm": 600, "reflectance_percent": 27}, "interband_ε2": {"0.5 eV": 59, "0.75 eV": 25, "1 eV": 43, "1.25 eV": 12, "1.5 eV": 6.5, "2 eV": 4.1, "3 eV": 11, "5 eV": 6.2}, "colour_CIELAB": {"L*": 66, "a*": -7, "b*": -10, "C*": 12}, "sunlight_absorbed_by_an_opaque_piece_percent": 52, "daylight_through_a_10_nm_film_percent": 48, "width_of_hyperbolic_range_eV": 0.99, "absorption_of_a_small_sphere_in_water_um2_per_um3": {"400 to 700 nm": 14, "700 to 1350 nm": 6.0}, "mean_interband_ε2_from_800_to_2500_nm": 26}, "structure": {"cell": {"a": 6.008, "b": 5.99, "c": 7.946, "beta": 91.96}, "sites": [["La", "4i", 0.244, 0, 0.8568], ["Sb", "4i", 0.2685, 0, 0.4447], ["O", "4g", 0, 0.2497, 0]], "relaxed_in": "r²SCAN", "starting_structure": "a calculated one from the Alexandria database"}, "ground_state": {"method": "r²SCAN", "program": "dft", "energy_above_hull_meV_per_atom": 7, "magnetic_order": "none"}, "notes_on_the_results": {"notes": ["In this method it is a semimetal, whose few free carriers depend on how the Fermi level is smeared. Their plasma energy comes out about 1.1 eV (1.9 along b, 0.4 perpendicular to the bc plane and 0.1 along c), which is too rough to count as a value, and the plasmon gets none either.", "Up to 8 eV, the mean ε₂ of the transitions between bands has a local peak of 11 at 2.5 eV. It is already over 1 at 0.3 eV, the lowest energy that is looked at, so no onset is given.", "At 633 nm, depending on the polarisation, the reflectance runs from 26 to 36%, a contrast of 9 points by the unrounded values.", "Between 0.5 and 5 eV, a small sphere of it in water absorbs with its most prominent peak at 4.32 eV, where its cross-section for each volume is 66 μm² per μm³ and ε is −1.1 + 3.2i for the polarisation that absorbs most. The sphere's plasmon needs ε₁ near −3.5 and a small ε₂.", "From 0.72 eV to 1.71 eV the crystal is hyperbolic: ε₁ is negative for one polarisation and positive for another, and in both larger in size than ε₂. The loss matters least at 1.28 eV, where ε is −20 + 8.0i along b and 9.1 + 0.34i along c. Its lower end is set by the negative ε₁, and just beyond it ε is −71 + 71i along b. Its upper end is set by the negative ε₁, and just beyond it ε is −4.8 + 4.8i along b.", "The remaining notes are on the crystal's structure and ground state.", "The ground state's bands, in r²SCAN, touch or overlap only slightly, and that functional can close a real gap."]}, "run_times": {"this_property": ["r²SCAN single point with independent-particle optics (6 atoms, 216 k-points, 65 empty bands): 96 min on 4 vCPUs (AMD EPYC)."]}}